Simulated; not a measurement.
{"formula": "TlCo2SbCl8", "space_group": "C2/m", "property": "refractive index and optical absorption", "method": {"name": "r²SCAN+U+rVV10 by independent particles, moved to HSE06's gap, without excitons, local fields, phonons or spin–orbit coupling", "program": "dft", "known_error": "We have no test on magnets, and in our tests on 54 other crystals with direct gaps over 1.2 eV, it missed the refractive index measured below the gap by 3% on average."}, "notes": ["In a magnet one shift for all transitions is crude, and those within an ion's own shell, which colour many such crystals, are missing. If p, d or f levels of Tl and Sb form a band edge, spin–orbit coupling mixes them, which can brighten a weak or forbidden transition, though not one that parity forbids.", "The onsets share the error of HSE06's gap. In our tests on 44 magnetic insulators of 3d metals, HSE06 missed the measured gap, mostly an edge of absorption, by 0.7 eV on average, and was usually too wide.", "Coordinates of k are in the reciprocal axes of the conventional cell.", "The remaining notes are on the crystal's structure and ground state.", "In our tests on five chlorides and bromides, the gap in r²SCAN with a U was up to 1.5 eV too narrow.", "r²SCAN+U+rVV10 can choose the wrong magnetic order, or give one to a crystal that really has none."], "structure": {"cell": {"a": 10.054, "b": 7.24, "c": 9.2, "beta": 98.76}, "sites": [["Tl", "2a", 0, 0, 0], ["Co", "4i", 0.3951, 0, 0.7269], ["Sb", "2c", 0, 0, 0.5], ["Cl", "4i", 0.2618, 0, 0.4999], ["Cl", "4i", 0.3137, 0, 0.9365], ["Cl", "8j", 0.0358, 0.2494, 0.7172]], "relaxed_in": "r²SCAN+U+rVV10 (U = 2.3 eV on Co)", "starting_structure": "a calculated one from the Alexandria database"}, "values": {"refractive_index_at_long_wavelengths": 1.96, "electronic_permittivity": 3.86, "refractive_index_at_589_nm": 2.04, "refractive_index_at_589_nm_by_polarisation": {"at 28° from a": 2.02, "along b": 2.02, "at 19° from c": 2.08}, "birefringence_at_long_wavelengths": 0.058, "birefringence_at_589_nm": 0.065, "abbe_number": 16, "onset_of_direct_absorption_at_1_per_μm_eV": 3.63, "onset_above_band_gap_eV": 0.02, "onset_of_direct_absorption_at_10_per_μm_eV": 3.66, "direct_absorption_at_589_nm_per_μm": 0, "efficiency_of_an_ideal_solar_cell_0.5_μm_thick_by_direct_absorption_percent": 0.8}, "ground_state": {"method": "r²SCAN+U+rVV10", "program": "dft", "energy_above_hull_meV_per_atom": 101, "magnetic_order": "antiferromagnetic"}, "notes_on_the_results": {"notes": ["Every transition is moved up by 0.85 eV, which makes the least direct gap 3.63 eV, as in HSE06. That is also its band gap, to within 0.02 eV.", "The transition across r²SCAN+U+rVV10's least direct gap, at the zone-boundary point k = (1, 0, 0), is weak: its Kane energy 2|p|²/m is 0.39 eV, as a mean over polarisations. The first transition at that point whose mean Kane energy is 1 eV or more lies 2.33 eV higher. But absorption is strong just above that gap, so the transition across the least direct gap doesn't describe the edge.", "The polarisations' onsets lie close together: their spread, from where one reaches 1 per μm to where all do, is 0.01 eV.", "Up to 11 eV, the mean ε₂, smoothed by 0.1 eV, has 5 peaks, of which the lowest in energy and the most prominent are 1.5 at 3.7 eV, 2.1 at 4.1 eV, 4.2 at 5.0 eV and 4.8 at 7.3 eV."]}, "run_times": {"this_property": ["HSE06 single point with band energies (12 atoms, 30 k-points, bands at 6 k-points, spin-polarised): 88 s on 16 vCPUs (Intel Xeon).", "r²SCAN+U+rVV10 single point with independent-particle optics (12 atoms, 120 k-points, 60-point k-mesh for the optics, 129 bands, k·p interpolation between the k-points, spin-polarised): 68 s on 16 vCPUs (Intel Xeon).", "r²SCAN+U+rVV10 single point with independent-particle optics (12 atoms, 120 k-points, 1 k-point for the optics, 36 empty bands, spin-polarised): 1.8 min on 16 vCPUs (Intel Xeon).", "Together these used 70 vCPU-minutes."]}}